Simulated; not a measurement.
{"formula": "CaAuScTe3", "space_group": "P2_1/m", "property": "refractive index and optical absorption", "method": {"name": "r²SCAN+rVV10 by independent particles, moved to HSE06's gap, without excitons, local fields, phonons or spin–orbit coupling", "program": "dft", "known_error": "In our tests on 54 crystals with direct gaps over 1.2 eV, it missed the refractive index measured below the gap by 3% on average, while Abbe numbers were about a quarter too high, and absorption near the edge was often only half the measured."}, "notes": ["The remaining notes are on the crystal's structure and ground state.", "The ground state's two gaps alone don't show whether spin–orbit coupling has inverted the bands.", "Without spin–orbit coupling, a narrow gap in r²SCAN+rVV10 of a compound of Sb, Te, Hg or Tl can be too wide as well as too narrow."], "caution": "Some of these results are doubtful; see the notes after them.", "values": {"refractive_index_at_long_wavelengths": 3.4, "electronic_permittivity": 11.5, "refractive_index_at_589_nm": 4.03, "refractive_index_at_589_nm_by_polarisation": {"along b": 3.91, "at 45° from c": 3.98, "at 32° from a": 4.18}, "birefringence_at_long_wavelengths": 0.335, "birefringence_at_589_nm": 0.266, "abbe_number": null, "onset_of_direct_absorption_at_1_per_μm_eV": 0.63, "onset_above_band_gap_eV": 0.1, "onset_of_direct_absorption_at_10_per_μm_eV": 1.93, "direct_absorption_at_589_nm_per_μm": 15, "efficiency_of_an_ideal_solar_cell_0.5_μm_thick_by_direct_absorption_percent": 13.1}, "structure": {"cell": {"a": 8.106, "b": 4.165, "c": 9.969, "beta": 103.43}, "sites": [["Ca", "2e", 0.2106, 0.25, 0.2807], ["Au", "2e", 0.0911, 0.25, 0.588], ["Sc", "2e", 0.6794, 0.25, 0.1732], ["Te", "2e", 0.0784, 0.25, 0.8592], ["Te", "2e", 0.5818, 0.25, 0.8624], ["Te", "2e", 0.7008, 0.25, 0.4691]], "relaxed_in": "r²SCAN+rVV10", "starting_structure": "a calculated one from the Open Quantum Materials Database"}, "ground_state": {"method": "r²SCAN+rVV10", "program": "dft", "energy_above_hull_meV_per_atom": 40, "magnetic_order": "none"}, "notes_on_the_results": {"notes": ["Every transition is moved up by 0.38 eV, which makes the least direct gap 0.63 eV, as in HSE06. The band gap in HSE06 is 0.53 eV, and without phonons nothing is absorbed between the two.", "The transition across r²SCAN+rVV10's least direct gap, at Γ, is weak: its Kane energy 2|p|²/m is 0.93 eV, as a mean over polarisations. The first transition at that point whose mean Kane energy is 1 eV or more lies 1.37 eV higher.", "Some polarisation reaches 1 per μm at 0.63 eV, and at 1.67 eV all of them do, a spread of 1.04 eV. The first polarisation lies along b and the last at 4° from c, 90° apart.", "Up to 8 eV, the mean ε₂, smoothed, has peaks of 1.7 at 0.7 eV and 13 at 3.3 eV.", "Light of 589 nm lies above the direct gap, so the index there is the real part of a complex one, which we haven't tested and which can change fast with the wavelength. The mean index rises by 0.0396 from 656 to 486 nm, for an Abbe number of 76.5, which doesn't count, since the crystal absorbs at or near those wavelengths.", "Sunlight (AM1.5G) offers 65.8 mA/cm² above the band gap of 0.53 eV, of which a film 500 nm thick on a mirror, with no reflection at its front, absorbs 54.1 by direct transitions. With only the radiative loss of a perfect absorber with that gap, a film's efficiency would be 13.1%. That is as uncertain as the absorption near the edge.", "The shift exceeds the gap that it corrects, so the strength of the absorption near the edge is uncertain. If p, d or f levels of Au and Te form a band edge, spin–orbit coupling mixes them, which can brighten a weak or forbidden transition, though not one that parity forbids, and can shrink the spread between polarisations.", "Spin–orbit coupling, which is left out, narrows the least direct gap by 0.12 eV, and may move the onsets by as much.", "Spin–orbit coupling may invert these bands, which would make this spectrum's edge false.", "The onsets share the error of HSE06's gap. In our tests on 27 semiconductors to which it gave under 1 eV, HSE06 missed the measured gap by 0.2 eV on average."]}, "run_times": {"this_property": ["HSE06 single point with band energies, 4 runs (12 atoms, 48 k-points): from 38 s (bands at 2 k-points) to 61 s (bands at 10 k-points) on 16 vCPUs (AMD EPYC), summing to 3.3 min.", "r²SCAN+rVV10 single point with independent-particle optics, 2 runs (12 atoms, 100 k-points): 18 s (1 k-point for the optics, 36 empty bands) and 18 min (79 empty bands) on 16 vCPUs (AMD EPYC).", "Together these used 5.8 vCPU-hours."]}}